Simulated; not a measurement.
{"formula": "Gd5As2O10F", "space_group": "P1", "property": "relaxed structure and formation energy", "method": {"name": "r²SCAN", "program": "dft", "known_error": "On oxides and halides in our tests, it missed measured formation enthalpies by 0.07 eV per atom and volumes by 1% on average. Its competing phases and elements may have used any of our builds. Put on one zero, their energies agreed within 0.13 meV per atom in nine of ten, but about one magnetic run in fifty ended in another state."}, "notes": ["A learned potential took the relaxation's first steps, and DFT finished it. No distortion of lower symmetry was looked for, except any that an order of spins or orbitals brings, so the crystal may be unstable against one.", "The hull is built from a list of measured and predicted phases of these elements, in the same method. Most of those were relaxed by a learned potential and then loosely by DFT, which in a few left the potential's cell as it was.", "A label such as Gd1 counts that element's sites, in the structure's order.", "Our list of phases has no other structure of this formula, so none was compared.", "Its gap is called direct or indirect in the zone of the magnetic cell, which is twice as large as the crystal's primitive cell and folds its bands.", "The gap in r²SCAN is typically 20 to 30% too narrow, by our tests.", "r²SCAN can choose the wrong magnetic order, or give one to a crystal that really has none."], "values": {"formation_energy_eV_per_atom": -3.162, "energy_above_hull_meV_per_atom": 0, "cohesive_energy_eV_per_atom": 6.22, "band_gap_eV": 4.04, "gap_is_direct": false, "least_direct_gap_eV": 4.11, "density_g_per_cm3": 6.86, "volume_Å3_per_atom": 14.99, "magnetic_order": "antiferromagnetic", "kind_of_order_is_decided_in_this_method": true, "net_moment_μB_per_formula_unit": 0.0, "dimensions_of_bonding": 3, "is_polar": true, "nearest_neighbours_Å": {"As–O": 1.77, "Gd–O": 2.2, "Gd–F": 2.36}, "neighbours": {"Gd1 and Gd5": "6 O at 2.25 to 2.57 Å and 1 F at 2.36 to 2.37 Å", "Gd2 and Gd3": "6 O at 2.20 to 2.46 Å [distorted GdO₆ trigonal prism]", "Gd4": "8 O at 2.32 to 2.63 Å [GdO₈ cube]", "As1 and As2": "3 O at 1.77 to 1.80 Å [AsO₃ trigonal pyramid]", "O1, O5, O6 and O10": "1 As at 1.78 to 1.80 Å and 3 Gd at 2.36 to 2.63 Å", "O2, O4 and O7": "4 Gd at 2.21 to 2.40 Å", "O3 and O8": "1 As at 1.77 to 1.78 Å and 2 Gd at 2.29 to 2.47 Å", "O9": "4 Gd at 2.20 to 2.32 Å", "F": "2 Gd at 2.36 and 2.37 Å (102° apart)"}, "shortest_distances_of_other_pairs_Å": {"Gd–Gd": 3.57}, "lowest_mixture_of_other_formulas": [{"formula": "GdAsO4", "space_group": "I4_1/a", "share_of_atoms": 0.4, "formation_energy_eV_per_atom": -2.568, "structure_is_from": "the Materials Project"}, {"formula": "Gd2O3", "space_group": "Ia-3", "share_of_atoms": 0.389, "formation_energy_eV_per_atom": -3.722, "structure_is_from": "the Materials Project"}, {"formula": "GdOF", "space_group": "R-3m", "share_of_atoms": 0.167, "formation_energy_eV_per_atom": -4.108, "structure_is_from": "the Materials Project"}, {"formula": "As", "share_of_atoms": 0.044}], "energy_above_that_mixture_meV_per_atom": -3}, "structure": {"cell": {"a": 5.618, "b": 6.461, "c": 8.921, "alpha": 111.41, "beta": 91.09, "gamma": 114.12}, "sites": [["Gd", "1a", 0, 0, 0], ["Gd", "1a", 0.0186, 0.9747, 0.5749], ["Gd", "1a", 0.2643, 0.4608, 0.4115], ["Gd", "1a", 0.5121, 0.9754, 0.2873], ["Gd", "1a", 0.7685, 0.4798, 0.1593], ["As", "1a", 0.3146, 0.5704, 0.8968], ["As", "1a", 0.732, 0.402, 0.6857], ["O", "1a", 0.1366, 0.6877, 0.0429], ["O", "1a", 0.1461, 0.7423, 0.3776], ["O", "1a", 0.1924, 0.2557, 0.8648], ["O", "1a", 0.3757, 0.2196, 0.1994], ["O", "1a", 0.433, 0.2651, 0.535], ["O", "1a", 0.6113, 0.7007, 0.0469], ["O", "1a", 0.6507, 0.7416, 0.3815], ["O", "1a", 0.8805, 0.7148, 0.7069], ["O", "1a", 0.8949, 0.2222, 0.2242], ["O", "1a", 0.9052, 0.2731, 0.5437], ["F", "1a", 0.6787, 0.1109, 0.9269]], "relaxed_in": "r²SCAN", "before_relaxation": {"source": "a guess, made by putting other elements into another crystal's structure, and relaxing or resizing it with learned potentials", "space_group": "P1", "cell": {"a": 5.628, "b": 6.436, "c": 8.917, "alpha": 111.07, "beta": 91.12, "gamma": 114.08}, "sites": [["Gd", "1a", 0, 0, 0], ["Gd", "1a", 0.0185, 0.9731, 0.5756], ["Gd", "1a", 0.262, 0.4571, 0.4108], ["Gd", "1a", 0.5117, 0.9738, 0.2879], ["Gd", "1a", 0.7685, 0.4808, 0.1607], ["As", "1a", 0.3145, 0.5715, 0.8969], ["As", "1a", 0.7311, 0.3992, 0.687], ["O", "1a", 0.1351, 0.685, 0.0435], ["O", "1a", 0.1463, 0.7416, 0.3786], ["O", "1a", 0.1928, 0.255, 0.8629], ["O", "1a", 0.3745, 0.2172, 0.1991], ["O", "1a", 0.4332, 0.265, 0.5364], ["O", "1a", 0.6103, 0.6998, 0.0471], ["O", "1a", 0.6507, 0.7393, 0.3822], ["O", "1a", 0.8808, 0.7144, 0.7099], ["O", "1a", 0.8937, 0.2205, 0.2237], ["O", "1a", 0.9045, 0.2718, 0.5438], ["F", "1a", 0.6817, 0.1134, 0.9273]]}}, "notes_on_the_results": {"notes": ["Through its 6 to 8 O and 0 to 1 F, each Gd shares edges with 5 to 10 Gd and 0 to 2 As, and corners with 0 to 2 Gd and 0 to 4 As. Through its 3 O, each As shares an edge with 1 Gd, and corners with 6 Gd.", "The formation energy is relative to ferromagnetic hcp Gd, black As (not its usual form), O₂ molecules and F₂ molecules.", "The relaxed crystal is itself among the listed phases, one built by analogy with a form of Nd₅As₂O₁₀Cl."]}, "run_times": {"relaxation_and_ground_state": ["The learned potential PET-OMat, first guess at the structure, which DFT may not use (18 atoms): 9 s on 4 vCPUs (Intel Xeon).", "r²SCAN single point, 49 runs (spin-polarised): from 7 s (18 atoms, 48 k-points, light settings) to 95 s (18 atoms, 168 k-points) on 16 vCPUs, summing to 15 min.", "r²SCAN relaxation (18 atoms, 48 k-points, spin-polarised, 6 steps): 38 s on 16 vCPUs (Intel Xeon).", "r²SCAN single point with band energies, 3 runs (36 atoms, 84 k-points, spin-polarised): from 80 s (bands at 60 k-points) to 1.8 min (bands at 111 k-points) on 16 vCPUs, summing to 4.6 min.", "Together these used 5.3 vCPU-hours."]}}